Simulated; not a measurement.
{"title": "HF breaking the last Si–O back bond of (*O)SiF₃, on α-cristobalite SiO₂(101) with 4.9 NH₂ per nm² (after 2 HF)", "sort": "cleavage of the last back bond", "process": "chemical etching, by neutral molecules or atoms in a vacuum, with no ions, light or solvent", "equation": "(*O)SiF₃ + HF(g) → *OH + SiF₄(g)", "notation": "A star marks an atom that is bound to the rest of the solid, a dot a dangling bond, and (g) one molecule or atom in the gas.", "surface": "α-cristobalite SiO₂(101) with 4.9 NH₂ per nm². On the reacting Si atom, F took the place of NH₂. The surface had already been through (*O)₃SiF + HF(g) → (*O)₂SiF₂ + *OH. Then came (*O)₂SiF₂ + HF(g) → (*O)SiF₃ + *OH. Each earlier step gave the lowest such product that a search found, whatever its barrier.", "molecules": ["HF, hydrogen fluoride"], "series": [{"series": "A molecule breaks one of a surface atom's bonds (the proton's relay: none; the surface: α-cristobalite SiO₂(101) with 4.9 NH₂ per nm²; the site: 1; the bond: to *O (a back bond); the atom's end groups: F₃; the atom's bonds to the solid: 1; the earlier steps: 2 × HF)", "what_changes": "the etchant", "here": "HF"}, {"series": "A molecule breaks one of a surface atom's bonds (the etchant: HF; the surface: α-cristobalite SiO₂(101) with 4.9 NH₂ per nm²; the site: 1; the bond: to *O (a back bond); the atom's end groups: F₃; the atom's bonds to the solid: 1; the earlier steps: 2 × HF)", "what_changes": "the proton's relay", "here": "none"}, {"series": "A molecule breaks one of a surface atom's bonds (the etchant: HF; the proton's relay: none; the atom's end groups: F₃; the atom's bonds to the solid: 1; the earlier steps: 2 × HF; the kind of bond: one to the solid)", "what_changes": "the surface and its site", "here": "α-cristobalite SiO₂(101) with 4.9 NH₂ per nm²; site 1; (*O)SiF₃; bond to *O (a back bond)"}, {"series": "A molecule breaks one of a surface atom's bonds (the etchant: HF; the proton's relay: none; the surface: α-cristobalite SiO₂(101) with 4.9 NH₂ per nm²; the site: 1; the atom's end groups at first: F; the kind of bond: one to the solid; the earlier steps' gas: HF)", "what_changes": "the number of earlier steps on that atom", "here": "2, (*O)SiF₃, bond to *O (a back bond)"}], "method": {"slab": "The slab was cut from the bulk crystal, with two sheets of tetrahedra. Its lowest layers are held at the bulk's places, and their cut bonds are capped with H. Its top was annealed with the learned potential PET-MAD-S 1.6, and r²SCAN+rVV10 then chose among several forms. For this record DFT relaxed all but the 40 held atoms of the slab's 122 (Si₃₂N₇H₂₄O₅₆F₃), in a periodic cell of 12.86 by 12.86 Å at 99° (1.63 nm²) that is 25 Å high. The cell's sides and the held atoms' places were set beforehand, with our DFT code, another plane-wave PAW code.", "dft": "Plane-wave PAW DFT in VASP 6.6.1, with a cutoff of 500 eV, the Γ point alone, Gaussian smearing of 0.01 eV and a dipole correction. Each gas is one molecule in a box, at the same cutoff. The PAW datasets are VASP's F_GW_new, H_GW, N_GW_new, O_GW_new and Si, whose projectors are applied in real space on slabs. Structures were converged on r²SCAN+rVV10's own forces, to 0.03 eV/Å unless a doubt says otherwise, by our optimiser, in which a learned potential only chooses the next point. Each energy is then a single point from a fresh start, with its total moment held at a whole number. Where a closed shell on a slab had orbitals that polarise easily, or a narrow gap, a start with opposed moments was tried too, and a triplet if that won, if the gap was narrow or, in r²SCAN+rVV10, if one atom had filled and empty levels close together. A molecule with a small gap was tried at other total moments. Other methods began from r²SCAN+rVV10's moments, and on a slab kept an open shell's total. The lowest state is given, and that search can miss a lower one. The values in HSE06-D3(BJ), rev-vdW-DF2 and RPBE are such single points on r²SCAN+rVV10's structures, and not those methods' own minima or saddles. RPBE has no dispersion term, so can put a state that dispersion binds, as it does a large adsorbed molecule, far too high. Short launches in RPBE start each run, seed its spins, and print the charges of r²SCAN+rVV10's orbitals, which they then hold still. Their energies and forces, of which VASP can warn, aren't used. HSE06's exact exchange is on VASP's coarser grid (PRECFOCK = Fast), which by an estimate puts about 1% of such cases off by 0.02 to 0.05 eV, or over 10% of a small value.", "search": "Paths were searched with the potential PET-MAD (PET-MAD-S 1.6, learned from r²SCAN without spin), with D3(BJ) added. From 1 choice of reacting atoms it relaxed 179 poses with the bonds half made, tried to climb from 28 of them to saddles, and drove the bonds from 16 other starts, and found 25 paths, repeats included. 5 of the lowest paths were then tried in DFT. The record gives one that runs downhill from the gas if there is one, and otherwise the lowest, preferring those without side reactions. Each saddle has a negative curvature in DFT, and was followed down on both sides. A lower path, or another reaction altogether, may exist. Any barrier between the gas and the path's start wasn't searched for in DFT. Beside those counts, a second search from 40 new starts, with another learned potential, offered DFT two further paths. The lowest product was also sought by a second search, from new starts. Adsorbed forms were then sought again, by 114 relaxations on PET-MAD, this time also keeping those in which a proton passes to a base. Some began on the nearby NH₂ groups, which was only tried for hydrogen halides. DFT relaxed 1 of the new forms, which gave the adsorbed complex.", "clusters": "A value “on a cluster” is the slab's in HSE06-D3(BJ), plus the named method's less HSE06-D3(BJ)'s on H10F4O2Si4, which is cut from each structure around the reacting atoms, with H on its 9 cut bonds. A gas is its own cluster. Those runs are PySCF's, all-electron and scalar-relativistic (X2C), with density fitting and no counterpoise correction. The functionals are in x2c-TZVPPall with added diffuse functions, and the VV10 and rVV10 terms are evaluated on densities that were converged without them. CCSD(T) is on restricted Hartree–Fock orbitals in x2c-TZVPPall, with a frozen core, and without the empty natural orbitals that MP2 and HSE06 hardly fill. MP2 adds those orbitals and the step to x2c-QZVPPall with diffuse functions, without extrapolating. Whatever the cluster leaves out, such as most of a molecule's binding by dispersion, stays the hybrid's. As a test of the cut, the change from r²SCAN+rVV10 to HSE06-D3(BJ) in the barrier differs by 0.01 eV between cluster and slab, or 1% of that value. In six steps of deposition, ωB97M-V's values on a cluster lay a mean 0.07 eV (6%) from its values on the whole slab in our DFT code, mostly binding more, and 0.19 eV (25%) for one adsorption.", "zero_point_terms": "They are harmonic, from the vibrations of 8 atoms at and around the reacting bonds, with all the others held. DFT's are from central differences of 0.03 Å, which soften the turning of an X–H, so that a free H₂'s or HF's reads up to about 200i cm⁻¹. "}, "known_errors": ["Where 17 saddles from the same search were set against experiments, mostly for small molecules on silicon and metals, r²SCAN+rVV10's energy from the gas was off by 0.38 eV on average (70% of their mean size), and too low in 16. Against seven measured activation energies of eliminations from silanes, halodisilanes and germanes in the gas, r²SCAN+rVV10 with zero-point terms was off by 0.18 eV on average (8%), and missed our mark on the changes between like reactions (0.28 eV off, or about 100% of their mean size). On those molecules ωB97M-V (7%) and CCSD(T) (5%) met our marks. The highest step of one atom's removal didn't predict the measured activation energies of eight whole etches of Si and SiO₂, and missed our mark. Three of those, all by halogens or their atoms, had a stage for which no path to a stable product was found, and the other five were off by 0.8 eV on average (about 80%). These checks, and any counts of repeated searches, are from calculations in our DFT code, another code. The quickest 26 of 28 steps that were searched afresh in both codes had the same sort of outcome, though in one a search found only a part of the path. Their r²SCAN+rVV10 barriers and other energies differed by a mean 0.018 eV (under 2%), and by at most 0.05 eV but for two reaction energies (0.13 and 0.28 eV), whose searches probably found different products. The other 2 weren't compared.", "In a random 44 steps with a whole barrier, a harder search from another seed moved that by a mean 0.04 eV (3%), and lowered no highest saddle by over 0.05 eV, but in two it found only a barrier 0.3 or 0.5 eV (5 or 48%) higher. Of eight with a partial or stray path, it lowered one by 1.05 eV (75% of those barriers' mean). Of 11 with no barrier, it gave a saddle in one. ", "Energies are electronic ones, extrapolated to no smearing, with no zero-point, thermal or entropy terms and no spin–orbit coupling. They hold for this slab and coverage, and the slab's size wasn't varied for this case.", "A lower adsorbed form may still lie nearby. ", "A surface that earlier steps prepared may not be in its lowest form. "], "doubts": ["Some of these results are doubtful; see the notes after them."], "reacting_bonds": {"mechanism_searched": "The reacting Si atom gains F, and the O atom from which it parts gains H.", "site_and_mechanism": "directly", "bonds_to_form": ["Si81–F123", "O85–H124"], "bonds_to_break": ["F123–H124", "Si81–O85"]}, "outcome": "One saddle was found on the path.", "values": [{"quantity": "barrier", "definition": "The energy of the saddle less that of the adsorbed complex. The path itself starts 0.29 eV above the latter, and no barrier between those two was calculated.", "eV": {"r²SCAN+rVV10": 1.16, "CCSD(T) on a cluster": 1.42, "HSE06-D3(BJ)": 1.29, "rev-vdW-DF2": 1.1, "RPBE": 1.41, "ωB97M-V on a cluster": 1.3}, "agreement": "The slab's 3 methods with dispersion span 0.19 eV, or 16% of r²SCAN+rVV10's value.", "zero_point_term_to_add_eV": {"r²SCAN+rVV10": -0.06}}, {"quantity": "saddle's energy from the gas", "definition": "The energy of the saddle less that of the reactants apart. It's negative where the saddle lies below the gas's level.", "eV": {"r²SCAN+rVV10": 0.35, "CCSD(T) on a cluster": 0.71, "HSE06-D3(BJ)": 0.58, "rev-vdW-DF2": 0.34, "RPBE": 0.96, "ωB97M-V on a cluster": 0.56}, "agreement": "The slab's 3 methods with dispersion agree on the sign, and span 0.24 eV, or 69% of r²SCAN+rVV10's value. RPBE, without dispersion, has the same sign as r²SCAN+rVV10.", "zero_point_term_to_add_eV": {"r²SCAN+rVV10": -0.02}}, {"quantity": "reverse barrier", "definition": "The energy of the saddle less that of the path's end.", "eV": {"r²SCAN+rVV10": 0.69, "CCSD(T) on a cluster": 0.92, "HSE06-D3(BJ)": 0.78, "rev-vdW-DF2": 0.61, "RPBE": 1.02, "ωB97M-V on a cluster": 0.82}, "agreement": "The slab's 3 methods with dispersion span 0.17 eV, or 25% of r²SCAN+rVV10's value.", "zero_point_term_to_add_eV": {"r²SCAN+rVV10": -0.12}}, {"quantity": "adsorption energy", "definition": "The energy of the adsorbed complex less that of the reactants apart. It's negative where the gas binds, before it reacts. Only places near the reacting sites were searched.", "eV": {"r²SCAN+rVV10": -0.81, "CCSD(T) on a cluster": -0.71, "HSE06-D3(BJ)": -0.71, "rev-vdW-DF2": -0.76, "RPBE": -0.45, "ωB97M-V on a cluster": -0.75}, "agreement": "The slab's 3 methods with dispersion agree on the sign, and span 0.10 eV, or 12% of r²SCAN+rVV10's value. RPBE, without dispersion, has the same sign as r²SCAN+rVV10.", "zero_point_term_to_add_eV": {"r²SCAN+rVV10": 0.05}}, {"quantity": "reaction energy", "definition": "The energy of the products apart less that of the reactants apart. It's negative where the step releases energy. The surface after was relaxed from this path's end, and may not be in its lowest form.", "eV": {"r²SCAN+rVV10": 0.16, "CCSD(T) on a cluster": 0.21, "HSE06-D3(BJ)": 0.25, "rev-vdW-DF2": 0.13, "RPBE": -0.25, "ωB97M-V on a cluster": 0.22}, "agreement": "The slab's 3 methods with dispersion agree on the sign, and span 0.12 eV, or 75% of r²SCAN+rVV10's value. RPBE, without dispersion, has the opposite sign to r²SCAN+rVV10.", "zero_point_term_to_add_eV": {"r²SCAN+rVV10": 0.07}}, {"quantity": "reaction energy to the lowest product found", "definition": "The same equation's energy, to the lowest product of a separate search over sites and conformers, which a learned potential proposed and DFT relaxed. No path to that product was calculated. This case's series take this value. Its route or site: directly. In it O85 is bonded to H124 and Si61; H124 is bonded to O85.", "eV": {"r²SCAN+rVV10": -0.06, "HSE06-D3(BJ)": 0.01, "rev-vdW-DF2": -0.08, "RPBE": -0.45}, "agreement": "The slab's 3 methods with dispersion lie on both sides of zero, and span 0.09 eV. RPBE, without dispersion, has the same sign as r²SCAN+rVV10."}, {"quantity": "reaction energy before anything leaves", "definition": "The energy of the path's end less that of the reactants apart.", "eV": {"r²SCAN+rVV10": -0.34, "CCSD(T) on a cluster": -0.21, "HSE06-D3(BJ)": -0.2, "rev-vdW-DF2": -0.27, "RPBE": -0.07, "ωB97M-V on a cluster": -0.26}, "agreement": "The slab's 3 methods with dispersion agree on the sign, and span 0.14 eV, or 41% of r²SCAN+rVV10's value. RPBE, without dispersion, has the same sign as r²SCAN+rVV10.", "zero_point_term_to_add_eV": {"r²SCAN+rVV10": 0.1}}, {"quantity": "desorption energy of what leaves", "definition": "The energy of the products apart less that of the path's end. It includes the surface's relaxation afterwards, and no barrier to it was searched for. In r²SCAN+rVV10 its surface after the step lies 0.22 eV above the lowest product found, so a better way to the gas may need up to that much less.", "eV": {"r²SCAN+rVV10": 0.49, "CCSD(T) on a cluster": 0.43, "HSE06-D3(BJ)": 0.45, "rev-vdW-DF2": 0.4, "RPBE": -0.18, "ωB97M-V on a cluster": 0.48}, "agreement": "The slab's 3 methods with dispersion agree on the sign, and span 0.09 eV, or 18% of r²SCAN+rVV10's value. RPBE, without dispersion, has the opposite sign to r²SCAN+rVV10.", "zero_point_term_to_add_eV": {"r²SCAN+rVV10": -0.03}}], "rate_constants": {"about": "log₁₀ of rates in s⁻¹ over one saddle at one site, by harmonic transition-state theory. Each takes its method's energies, and r²SCAN+rVV10's quantum vibrations of the atoms that the zero-point terms cover, with those under 50 cm⁻¹ raised to that. The spread is that of the methods with dispersion. It isn't the whole error, since tunnelling, other paths, anharmonic motion and the other atoms' entropy are left out. None is given where a barrier is too low for the theory, or from a molecule that the method binds by under 3kT. They haven't been checked against measurements, and aren't rates of growth or etching.", "tables": [{"of": "From the gas over the saddle. It's for a free site and an ideal gas at 1 Torr, and holds while adsorbed molecules mostly desorb again. None is given where they would mostly fill the site.", "rates": [{"celsius": 250, "log10_per_second": {"r²SCAN+rVV10": -1.1, "CCSD(T) on a cluster": -4.5, "HSE06-D3(BJ)": -3.3, "rev-vdW-DF2": -1.0, "RPBE": -6.9, "ωB97M-V on a cluster": -3.0}, "spread_in_decades": 3.5}, {"celsius": 600, "log10_per_second": {"r²SCAN+rVV10": 0.2, "CCSD(T) on a cluster": -1.9, "HSE06-D3(BJ)": -1.2, "rev-vdW-DF2": 0.2, "RPBE": -3.3, "ωB97M-V on a cluster": -1.0}, "spread_in_decades": 2.1}]}, {"of": "From the adsorbed complex over the saddle. The molecule can desorb instead, so this doesn't rank gases by how readily they react.", "rates": [{"celsius": 25, "log10_per_second": {"r²SCAN+rVV10": -6.4, "CCSD(T) on a cluster": -10.7, "HSE06-D3(BJ)": -8.6, "rev-vdW-DF2": -5.3, "RPBE": -10.5, "ωB97M-V on a cluster": -8.8}, "spread_in_decades": 5.4}, {"celsius": 250, "log10_per_second": {"r²SCAN+rVV10": 1.7, "CCSD(T) on a cluster": -0.8, "HSE06-D3(BJ)": 0.4, "rev-vdW-DF2": 2.3, "RPBE": -0.7, "ωB97M-V on a cluster": 0.3}, "spread_in_decades": 3.1}, {"celsius": 600, "log10_per_second": {"r²SCAN+rVV10": 6.0, "CCSD(T) on a cluster": 4.5, "HSE06-D3(BJ)": 5.3, "rev-vdW-DF2": 6.4, "RPBE": 4.6, "ωB97M-V on a cluster": 5.2}, "spread_in_decades": 1.9}]}, {"of": "Backwards from the path's end over the saddle. The molecule can desorb instead, so this doesn't rank gases by how readily they react.", "rates": [{"celsius": 25, "log10_per_second": {"r²SCAN+rVV10": 2.1, "CCSD(T) on a cluster": -1.7, "HSE06-D3(BJ)": 0.6, "rev-vdW-DF2": 3.6, "RPBE": null, "ωB97M-V on a cluster": 0.0}, "spread_in_decades": 5.3}, {"celsius": 250, "log10_per_second": {"r²SCAN+rVV10": 6.2, "CCSD(T) on a cluster": 4.0, "HSE06-D3(BJ)": 5.4, "rev-vdW-DF2": 7.0, "RPBE": null, "ωB97M-V on a cluster": 5.0}, "spread_in_decades": 3.0}, {"celsius": 600, "log10_per_second": {"r²SCAN+rVV10": 8.4, "CCSD(T) on a cluster": 7.1, "HSE06-D3(BJ)": 7.9, "rev-vdW-DF2": 8.9, "RPBE": null, "ωB97M-V on a cluster": 7.7}, "spread_in_decades": 1.8}]}]}, "states": {"about": "All of these are r²SCAN+rVV10's, unless a key names another method. An atom's number is its place in the cell, and a bonded neighbour is any atom within about 1.3 times the sum of the covalent radii, which at a saddle can be a mere contact. Energies count from the surface before the step, with any arriving gas far away. An imaginary wavenumber is from DFT's curvature along a direction that the optimiser's model gave, so its size is roughly a lower limit. Stiff vibrations are the harmonic ones above 1300 cm⁻¹, of the atoms around the reacting bonds alone. A slab's gap and edges are those of the whole thin slab at its k-points, surface states and underside included, so they aren't the material's own. Where a molecule has no bound empty level, its LUMO is a state of its box. The dipole is the whole cell's, and is positive where its positive end is on top. Bader's charges are from VASP's smooth valence density, in basins that critic2 found, and in tests lay up to 0.23 e from those of our DFT code (about 6% of Si's, and 10% of H's). ", "in_order": [{"state": "the surface before the step", "is": "a minimum", "lengths_Å": {"Si81–O85": 1.58}, "bonded_neighbours_Å": {"Si81": "F121 1.57, F118 1.57, F119 1.58, O85 1.58", "O85": "Si81 1.58, Si61 1.64"}, "bader_charges_e": {"Si81": 3.28, "O85": -1.61}, "gap_eV": {"r²SCAN+rVV10": 5.47, "HSE06-D3(BJ)": 6.13}, "band_edges_from_the_vacuum_eV": {"r²SCAN+rVV10": {"highest_filled": -6.18, "lowest_empty": -0.7}, "HSE06-D3(BJ)": {"highest_filled": -6.96, "lowest_empty": -0.83}}, "dipole_e_Å": 1.01, "angles_deg": {"Si81–O85–Si61": 138}}, {"state": "the arriving gas", "is": "a molecule of HF", "lengths_Å": {"F123–H124": 0.92}, "stiff_vibrations_per_cm": [4055], "bonded_neighbours_Å": {"F123": "H124 0.92", "H124": "F123 0.92"}, "bader_charges_e": {"F123": -0.77, "H124": 0.77}, "homo_lumo_gap_eV": {"r²SCAN+rVV10": 9.72, "HSE06-D3(BJ)": 10.73}}, {"state": "the adsorbed complex", "is": "a minimum off the path, the lowest that was found with the gas whole, which may lie at another site", "energy_eV": -0.81, "lengths_Å": {"F123–H124": 1.08, "H124–N109": 1.37, "F123–H122": 1.65}, "stiff_vibrations_per_cm": [1322, 1543], "bonded_neighbours_Å": {"N109": "H115 1.02, H112 1.02, Si82 1.76", "H122": "O78 0.98", "F123": "H124 1.08", "H124": "F123 1.08"}, "bader_charges_e": {"N109": -1.61, "H122": 0.71, "F123": -0.79, "H124": 0.66, "sum over the atoms from the gas": -0.13}, "gap_eV": {"r²SCAN+rVV10": 5.32, "HSE06-D3(BJ)": 6.02}, "dipole_e_Å": 0.9}, {"state": "the path's start", "is": "a minimum", "energy_eV": -0.52, "lengths_Å": {"Si81–F123": 2.69, "O85–H124": 2.8, "F123–H124": 0.96, "Si81–O85": 1.6}}, {"state": "the saddle", "is": "a saddle", "energy_eV": 0.35, "lengths_Å": {"Si81–F123": 1.66, "O85–H124": 1.32, "F123–H124": 2.19, "Si81–O85": 1.74}, "angles_deg": {"H124–F123–Si81": 81, "O85–Si81–F123": 88, "F123–H124–O85": 80, "Si81–O85–H124": 111}, "imaginary_wavenumber_per_cm": 840, "stiff_vibrations_per_cm": [1467], "bonded_neighbours_Å": {"Si81": "F119 1.61, F121 1.62, F118 1.66, F123 1.66, O85 1.74", "O85": "Si61 1.69, Si81 1.74", "F123": "Si81 1.66", "H124": "O77 1.19"}, "bader_charges_e": {"Si81": 3.3, "O85": -1.55, "F123": -0.86, "H124": 0.67}, "gap_eV": {"r²SCAN+rVV10": 5.44, "HSE06-D3(BJ)": 6.23}, "dipole_e_Å": 0.47, "other_bonds_since_the_reactants": "O77–H124 formed"}, {"state": "the path's end", "is": "a minimum", "energy_eV": -0.34, "lengths_Å": {"Si81–F123": 1.57, "O85–H124": 0.97, "F123–H124": 2.68, "Si81–O85": 2.55}, "stiff_vibrations_per_cm": [3664], "bonded_neighbours_Å": {"Si81": "F118 1.57, F123 1.57, F119 1.57, F121 1.58", "O85": "H124 0.97, Si61 1.65", "F123": "Si81 1.57", "H124": "O85 0.97"}, "bader_charges_e": {"Si81": 3.29, "O85": -1.47, "F123": -0.83, "H124": 0.67}, "gap_eV": {"r²SCAN+rVV10": 5.43, "HSE06-D3(BJ)": 6.11}, "dipole_e_Å": 0.94}, {"state": "the surface after the step", "is": "a minimum", "lengths_Å": {"O85–H124": 0.97}, "stiff_vibrations_per_cm": [3738], "bonded_neighbours_Å": {"O85": "H124 0.97, Si61 1.63", "H124": "O85 0.97"}, "bader_charges_e": {"O85": -1.46, "H124": 0.67}, "gap_eV": {"r²SCAN+rVV10": 5.47, "HSE06-D3(BJ)": 6.07}, "band_edges_from_the_vacuum_eV": {"r²SCAN+rVV10": {"highest_filled": -6.01, "lowest_empty": -0.55}, "HSE06-D3(BJ)": {"highest_filled": -6.8, "lowest_empty": -0.73}}, "dipole_e_Å": 1.25}, {"state": "the leaving gas", "is": "a molecule of SiF₄", "lengths_Å": {"Si81–F123": 1.56}, "bonded_neighbours_Å": {"Si81": "F121 1.56, F119 1.56, F118 1.56, F123 1.56", "F123": "Si81 1.56"}, "bader_charges_e": {"Si81": 3.3, "F123": -0.82}, "homo_lumo_gap_eV": {"r²SCAN+rVV10": 10.5, "HSE06-D3(BJ)": 11.51}}]}, "structures": {"about": "Positions in Å of the reacting groups and the atoms that hold them, with the vacuum along +z. The minima and saddles are r²SCAN+rVV10's. The slab is periodic in its plane, so two bonded atoms may be printed a cell apart.", "the path's start": "Si61 7.46 14.05 11.82; O77 7.51 9.95 12.38; Si81 6.01 13.57 14.39; O85 6.50 13.28 12.90; F118 5.45 15.05 14.50; F119 7.20 13.55 15.43; F121 4.83 12.67 14.89; F123 6.83 11.02 14.59; H124 7.05 10.67 13.73", "the saddle": "Si61 7.67 13.88 11.70; O77 7.69 10.32 12.22; Si81 6.51 12.86 14.39; O85 7.14 12.69 12.78; F118 5.95 14.37 14.01; F119 7.51 13.46 15.50; F121 5.00 12.39 14.74; F123 7.05 11.32 14.68; H124 7.54 11.45 12.56", "the path's end": "Si61 7.54 13.96 11.79; O77 7.55 9.98 12.35; Si81 5.86 13.49 15.21; O85 6.74 13.00 12.87; F118 5.42 14.75 14.39; F119 7.41 13.39 15.43; F121 5.28 13.77 16.65; F123 5.20 12.13 14.80; H124 7.08 12.09 12.89"}, "notes_on_the_results": {"doubts": ["Its top sheet keeps the crystal's tilts. In r²SCAN+rVV10 another pattern of tilts is lower, by 9 meV for each NH₂."]}, "run_times": ["search for the lowest product with the learned potential PET-MAD and D3(BJ), 3 runs (120 to 124 atoms): 204 to 725 s each on 16 vCPUs (AMD EPYC).", "relaxations with the learned potential PET-MAD and D3(BJ) (122 atoms): 343 s on 8 vCPUs (AMD EPYC).", "search for the step's paths with the learned potential PET-MAD and D3(BJ) (124 atoms): 2,469 s on 16 vCPUs (Intel Xeon).", "starts for a second search with the learned potential PET-MAD and D3(BJ) (124 atoms): 359 s on 8 vCPUs (Intel Xeon).", "searches for saddles and their ends with a learned potential, and not DFT (124 atoms): 46 s on one shared H100.", "single points on a second search's paths with the learned potential PET-MAD and D3(BJ) (124 atoms): 169 s on 4 vCPUs (Intel Xeon).", "first guesses at the step's saddles with the learned potential PET-MAD and D3(BJ) (124 atoms): 470 s on 16 vCPUs (AMD EPYC).", "relaxations with a learned potential, and not DFT (119 atoms): 14 s on one shared H100.", "checks of the proposed structures with the learned potential PET-MAD and D3(BJ) (124 atoms): 52 s on 8 vCPUs (AMD EPYC).", "search for adsorbed complexes with the learned potential PET-MAD and D3(BJ) (124 atoms): 690 s on 16 vCPUs (AMD EPYC).", "single points of a molecule or a capped cluster in HSE06-D3(BJ), ωB97M-V, r²SCAN+rVV10, in a triple-zeta basis, in PySCF, 7 runs (2 to 20 atoms): 10 to 221 s each on 8 vCPUs (AMD EPYC, Intel Xeon).", "CCSD(T) of a molecule or a capped cluster in a triple-zeta basis, with MP2 in a quadruple-zeta one, in PySCF, 4 runs (18 to 20 atoms): 922 to 1,539 s each on 16 vCPUs (AMD EPYC, Intel Xeon).", "CCSD(T) of a molecule or a capped cluster in a triple-zeta basis, with MP2 in a quadruple-zeta one, in PySCF, 3 runs (2 to 15 atoms): 10 to 113 s each on 8 vCPUs (AMD EPYC, Intel Xeon)."]}